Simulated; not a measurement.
{"material": "monolayer WS₂ on Ta₂Se", "family": "contacts to monolayer semiconductors", "design": {"channel": "WS2", "contact": "Ta2Se", "face": null}, "system": "monolayer WS₂ on Ta₂Se", "channel": "WS₂", "contact": "Ta₂Se", "contact_structure": "tetragonal", "contact_face": "(001)", "method": "One unstrained sheet on a slab of the contact, relaxed in r²SCAN+rVV10 by our DFT code, with 0.1 eV of Gaussian smearing, from a structure that the learned potential PET-MAD had chosen and relaxed. The free sheet's HSE06 band edges, with spin–orbit shifts from r²SCAN in VASP, are placed by the electrostatic potential at the sheet's innermost atoms. The values are the cells' weighted mean.", "check_against_measurements": {"summary": "Against published spectra of 18 monolayers on clean conductors (such as those of Bruix et al.), hole barriers were 0.20 eV off (root mean square, and 0.64 at worst), and the change from one channel to another 0.13 eV off, while three monolayer transistors' electron barriers (Xing et al. and Liu et al.) were 0.16 to 0.63 eV under the calculated ones. The change from one contact to another is much less sure: in those spectra it was 0.23 eV off, no better than predicting no change (0.20), and in devices, mostly of thicker flakes that were calculated as one sheet, it was 0.34 eV off against 0.42, a gain that rests on one laboratory's series, with only 5 of 14 large calculated changes measured at half their size or more. One more measured contact gave no result, as its relaxation didn't settle. A later comparison, with one spectrum each of MoSSe, WSSe, PtTe₂, phosphorene, arsenene and PbI₂ (such as that of Sakano et al.), was worse: their hole barriers were 0.38 eV off (0.73 for phosphorene), and a change of channel 0.41 eV, against 0.73 for predicting none. Beyond those, only the dichalcogenides of Mo and W, PtSe₂, InSe and GaSe were compared. The other properties, the metallic compounds and most of the other contacts weren't.", "properties": {"electron barrier": {"bar": "missed, with an error of 0.23 eV in a change of contact in spectra, against 0.20 for predicting no change, though it met the bar in devices and, over all the spectra, for a change of channel", "least_change_taken_as_resolved": "0.45 eV"}, "hole barrier": {"bar": "missed, with an error of 0.23 eV in a change of contact in spectra, against 0.20 for predicting no change, though it met the bar in devices and, over all the spectra, for a change of channel", "least_change_taken_as_resolved": "0.45 eV"}}, "failed": {"a barrier's change between two contacts, against spectra": "an error in a change of 0.23 eV, against a bar of 0.40 and 0.20 for predicting no change, though it beat that against devices"}}, "limits": "This is an ideal, clean and static contact to an undoped sheet, unlike a metal that is evaporated straight onto one. The free sheet's edges are moved rigidly, which leaves out the contact's screening of the gap and the mixing of their states. Barriers read from transistors can be far lower. Only pure Fe, Co and Ni have spin, and no charge density wave is looked for, though a contact's free top layer can relax into one. The sheet can shift one thin slab's work function by up to about 0.3 eV.", "definitions": "The electron barrier is the sheet's conduction edge less the Fermi level, and the hole barrier the Fermi level less its valence edge. The spacing is between the two facing planes of atoms. The work of separation parts the two without letting either relax.", "free_sheet": {"structure": "2H", "lattice_A": [3.17, 3.17], "ionisation_energy_eV": 5.89, "electron_affinity_eV": 3.823}, "values": {"electron_barrier_eV": 0.238, "hole_barrier_eV": 1.828, "work_function_of_slab_underside_eV": 3.759, "vacuum_level_change_on_adding_sheet_eV": 0.315, "rigid_work_of_separation_J_per_m2": 0.346, "spacing_between_outer_planes_A": 3.297}, "cells": [{"contact_thickness": "1 layer", "contact_strains": [0.0085, -0.0018], "area_A2": 182.7, "weight": 1, "values": {"electron_barrier_eV": 0.238, "hole_barrier_eV": 1.828, "work_function_of_slab_underside_eV": 3.759, "vacuum_level_change_on_adding_sheet_eV": 0.315, "rigid_work_of_separation_J_per_m2": 0.346, "spacing_between_outer_planes_A": 3.297}, "largest_force_eV_per_A": 0.014, "structure_from_learned_potential": {"cell_A": [[-4.754, -8.235, 0.0], [14.263, -13.725, 0.0], [0.0, 0.0, 27.539]], "symbols": ["W", "S", "S", "W", "S", "S", "W", "S", "S", "W", "S", "S", "W", "S", "S", "W", "S", "S", "W", "S", "S", "W", "S", "S", "W", "S", "S", "W", "S", "S", "W", "S", "S", "W", "S", "S", "W", "S", "S", "W", "S", "S", "W", "S", "S", "W", "S", "S", "W", "S", "S", "W", "S", "S", "W", "S", "S", "W", "S", "S", "W", "S", "S", "Se", "Se", "Se", "Se", "Se", "Se", "Se", "Se", "Se", "Se", "Se", "Se", "Se", "Se", "Se", "Se", "Ta", "Ta", "Ta", "Ta", "Ta", "Ta", "Ta", "Ta", "Ta", "Ta", "Ta", "Ta", "Ta", "Ta", "Ta", "Ta", "Ta", "Ta", "Ta", "Ta", "Ta", "Ta", "Ta", "Ta", "Ta", "Ta", "Ta", "Ta", "Ta", "Ta", "Ta", "Ta", "Ta", "Ta", "Ta", "Ta", "Ta", "Ta", "Ta", "Ta", "Ta", "Ta", "Ta", "Ta", "Ta", "Ta", "Ta", "Ta", "Ta", "Ta", "Ta", "Ta", "Ta", "Ta", "Ta", "Ta", "Ta", "Ta", "Ta", "Ta", "Ta", "Ta", "Ta", "Ta", "Se", "Se", "Se", "Se", "Se", "Se", "Se", "Se", "Se", "Se", "Se", "Se", "Se", "Se", "Se", "Se"], "positions_A": [[7.611, -28.298, 18.969], [7.614, -26.468, 20.534], [7.613, -26.469, 17.418], [6.027, -25.552, 18.978], [6.029, -23.716, 20.531], [6.022, -23.73, 17.413], [4.44, -22.806, 18.972], [4.44, -20.969, 20.521], [4.437, -20.984, 17.397], [2.853, -20.061, 18.958], [2.852, -18.23, 20.518], [2.859, -18.231, 17.392], [13.945, -33.784, 18.968], [13.949, -31.951, 20.522], [13.947, -31.96, 17.399], [12.362, -31.042, 18.961], [12.365, -29.212, 20.524], [12.367, -29.211, 17.402], [10.781, -28.297, 18.966], [10.78, -26.466, 20.528], [10.781, -26.469, 17.405], [9.196, -25.551, 18.968], [9.192, -23.716, 20.522], [9.192, -23.725, 17.398], [7.608, -22.805, 18.96], [7.605, -20.974, 20.517], [7.61, -20.974, 17.391], [6.023, -20.06, 18.954], [6.019, -18.235, 20.524], [6.031, -18.222, 17.401], [4.439, -17.314, 18.962], [4.434, -15.489, 20.533], [4.442, -15.475, 17.417], [15.533, -31.04, 18.956], [15.529, -29.214, 20.524], [15.536, -29.206, 17.401], [13.948, -28.294, 18.962], [13.943, -26.465, 20.527], [13.947, -26.461, 17.405], [12.361, -25.549, 18.964], [12.359, -23.718, 20.523], [12.36, -23.718, 17.399], [10.776, -22.805, 18.96], [10.775, -20.977, 20.524], [10.782, -20.972, 17.401], [9.193, -20.061, 18.962], [9.194, -18.236, 20.534], [9.201, -18.224, 17.418], [7.609, -17.317, 18.975], [7.611, -15.485, 20.539], [7.607, -15.486, 17.428], [6.022, -14.569, 18.98], [6.025, -12.733, 20.53], [6.017, -12.748, 17.412], [17.114, -28.293, 18.971], [17.114, -26.462, 20.532], [17.111, -26.463, 17.414], [15.528, -25.548, 18.97], [15.532, -23.716, 20.526], [15.529, -23.723, 17.403], [13.946, -22.806, 18.963], [13.95, -20.977, 20.528], [13.953, -20.975, 17.407], [0.0, 0.005, 14.171], [-2.387, -4.106, 14.149], [0.889, -3.252, 14.171], [-1.49, -7.369, 14.169], [1.778, -6.51, 14.169], [5.056, -5.659, 14.174], [-0.59, -10.633, 14.173], [2.678, -9.774, 14.174], [5.944, -8.918, 14.169], [3.576, -13.038, 14.156], [6.84, -12.176, 14.161], [10.105, -11.318, 14.172], [4.461, -16.298, 14.155], [7.729, -15.434, 14.14], [10.995, -14.574, 14.16], [8.613, -18.695, 14.154], [12.181, -12.52, 12.95], [9.804, -16.636, 12.945], [-1.189, -2.052, 12.951], [-3.569, -6.173, 12.951], [-0.3, -5.313, 12.957], [2.972, -4.457, 12.96], [-2.675, -9.432, 12.956], [0.594, -8.574, 12.96], [3.863, -7.717, 12.957], [1.488, -11.835, 12.96], [4.756, -10.976, 12.953], [8.024, -10.12, 12.951], [7.131, -6.861, 12.953], [5.647, -14.236, 12.947], [8.916, -13.375, 12.947], [6.536, -17.498, 12.946], [-0.0, -0.001, 11.34], [-2.379, -4.117, 11.331], [0.891, -3.26, 11.339], [-1.487, -7.377, 11.338], [1.781, -6.519, 11.34], [5.052, -5.662, 11.34], [-0.593, -10.638, 11.341], [2.674, -9.779, 11.34], [5.942, -8.922, 11.34], [3.567, -13.04, 11.333], [6.835, -12.181, 11.334], [10.103, -11.324, 11.338], [4.457, -16.3, 11.332], [7.726, -15.44, 11.326], [10.994, -14.582, 11.334], [8.616, -18.701, 11.332], [12.183, -12.524, 9.81], [9.806, -16.641, 9.81], [-1.189, -2.059, 9.81], [-3.566, -6.176, 9.81], [-0.297, -5.318, 9.81], [2.971, -4.46, 9.81], [-2.674, -9.436, 9.81], [0.594, -8.578, 9.81], [3.863, -7.72, 9.81], [1.486, -11.837, 9.81], [4.754, -10.98, 9.81], [8.023, -10.122, 9.81], [7.132, -6.862, 9.81], [5.646, -14.239, 9.81], [8.914, -13.381, 9.81], [6.537, -17.499, 9.81], [0.0, 0.0, 8.205], [-2.377, -4.117, 8.205], [0.891, -3.26, 8.205], [-1.486, -7.377, 8.205], [1.783, -6.519, 8.205], [5.052, -5.661, 8.205], [-0.594, -10.636, 8.205], [2.674, -9.779, 8.205], [5.943, -8.921, 8.205], [3.566, -13.038, 8.205], [6.834, -12.18, 8.205], [10.103, -11.323, 8.205], [4.457, -16.298, 8.205], [7.726, -15.44, 8.205], [10.994, -14.582, 8.205], [8.617, -18.7, 8.205], [12.183, -12.524, 7.0], [9.806, -16.641, 7.0], [-1.189, -2.059, 7.0], [-3.566, -6.176, 7.0], [-0.297, -5.318, 7.0], [2.971, -4.46, 7.0], [-2.674, -9.436, 7.0], [0.594, -8.578, 7.0], [3.863, -7.72, 7.0], [1.486, -11.837, 7.0], [4.754, -10.98, 7.0], [8.023, -10.122, 7.0], [7.132, -6.862, 7.0], [5.646, -14.239, 7.0], [8.914, -13.381, 7.0], [6.537, -17.499, 7.0]]}, "structure_after_dft": {"cell_A": [[-4.754, -8.235, 0.0], [14.263, -13.725, 0.0], [0.0, 0.0, 27.539]], "symbols": ["W", "S", "S", "W", "S", "S", "W", "S", "S", "W", "S", "S", "W", "S", "S", "W", "S", "S", "W", "S", "S", "W", "S", "S", "W", "S", "S", "W", "S", "S", "W", "S", "S", "W", "S", "S", "W", "S", "S", "W", "S", "S", "W", "S", "S", "W", "S", "S", "W", "S", "S", "W", "S", "S", "W", "S", "S", "W", "S", "S", "W", "S", "S", "Se", "Se", "Se", "Se", "Se", "Se", "Se", "Se", "Se", "Se", "Se", "Se", "Se", "Se", "Se", "Se", "Ta", "Ta", "Ta", "Ta", "Ta", "Ta", "Ta", "Ta", "Ta", "Ta", "Ta", "Ta", "Ta", "Ta", "Ta", "Ta", "Ta", "Ta", "Ta", "Ta", "Ta", "Ta", "Ta", "Ta", "Ta", "Ta", "Ta", "Ta", "Ta", "Ta", "Ta", "Ta", "Ta", "Ta", "Ta", "Ta", "Ta", "Ta", "Ta", "Ta", "Ta", "Ta", "Ta", "Ta", "Ta", "Ta", "Ta", "Ta", "Ta", "Ta", "Ta", "Ta", "Ta", "Ta", "Ta", "Ta", "Ta", "Ta", "Ta", "Ta", "Ta", "Ta", "Ta", "Ta", "Se", "Se", "Se", "Se", "Se", "Se", "Se", "Se", "Se", "Se", "Se", "Se", "Se", "Se", "Se", "Se"], "positions_A": [[7.613, -28.298, 19.009], [7.618, -26.469, 20.576], [7.613, -26.468, 17.456], [6.029, -25.552, 19.02], [6.031, -23.715, 20.573], [6.02, -23.732, 17.449], [4.441, -22.805, 19.011], [4.441, -20.968, 20.56], [4.436, -20.984, 17.43], [2.854, -20.06, 18.995], [2.854, -18.23, 20.556], [2.858, -18.23, 17.425], [13.946, -33.783, 19.007], [13.951, -31.951, 20.562], [13.948, -31.959, 17.432], [12.364, -31.041, 18.999], [12.369, -29.213, 20.564], [12.368, -29.212, 17.437], [10.784, -28.297, 19.006], [10.783, -26.465, 20.568], [10.779, -26.471, 17.441], [9.198, -25.551, 19.007], [9.194, -23.716, 20.561], [9.191, -23.725, 17.432], [7.609, -22.805, 18.996], [7.606, -20.974, 20.555], [7.611, -20.974, 17.424], [6.024, -20.059, 18.99], [6.019, -18.235, 20.563], [6.032, -18.22, 17.434], [4.44, -17.313, 18.998], [4.434, -15.489, 20.574], [4.441, -15.473, 17.452], [15.534, -31.04, 18.993], [15.53, -29.214, 20.563], [15.537, -29.204, 17.434], [13.95, -28.294, 19.0], [13.944, -26.465, 20.566], [13.946, -26.46, 17.44], [12.362, -25.548, 19.001], [12.359, -23.717, 20.561], [12.36, -23.717, 17.433], [10.776, -22.803, 18.996], [10.776, -20.978, 20.564], [10.784, -20.968, 17.435], [9.195, -20.06, 18.999], [9.195, -18.237, 20.576], [9.202, -18.22, 17.454], [7.611, -17.316, 19.015], [7.612, -15.485, 20.581], [7.605, -15.485, 17.464], [6.023, -14.569, 19.02], [6.026, -12.732, 20.571], [6.016, -12.749, 17.447], [17.115, -28.292, 19.01], [17.114, -26.461, 20.572], [17.109, -26.461, 17.451], [15.528, -25.547, 19.008], [15.532, -23.716, 20.566], [15.529, -23.72, 17.438], [13.947, -22.804, 19.001], [13.953, -20.979, 20.569], [13.955, -20.972, 17.443], [0.002, -0.001, 14.15], [-2.389, -4.109, 14.135], [0.89, -3.256, 14.15], [-1.493, -7.374, 14.148], [1.77, -6.511, 14.151], [5.055, -5.665, 14.151], [-0.584, -10.642, 14.155], [2.676, -9.777, 14.151], [5.94, -8.919, 14.15], [3.578, -13.044, 14.141], [6.84, -12.178, 14.14], [10.104, -11.324, 14.143], [4.46, -16.304, 14.137], [7.727, -15.439, 14.126], [10.995, -14.577, 14.138], [8.612, -18.701, 14.135], [12.184, -12.524, 12.926], [9.803, -16.638, 12.924], [-1.188, -2.055, 12.929], [-3.569, -6.176, 12.928], [-0.303, -5.314, 12.931], [2.973, -4.459, 12.936], [-2.672, -9.437, 12.934], [0.592, -8.577, 12.935], [3.86, -7.717, 12.933], [1.491, -11.84, 12.936], [4.756, -10.979, 12.931], [8.023, -10.122, 12.926], [7.134, -6.863, 12.931], [5.649, -14.24, 12.926], [8.916, -13.379, 12.924], [6.537, -17.5, 12.924], [0.002, -0.001, 11.311], [-2.378, -4.116, 11.307], [0.893, -3.259, 11.312], [-1.486, -7.377, 11.312], [1.781, -6.518, 11.313], [5.051, -5.662, 11.313], [-0.592, -10.638, 11.314], [2.674, -9.778, 11.313], [5.941, -8.92, 11.312], [3.567, -13.038, 11.309], [6.834, -12.179, 11.308], [10.103, -11.323, 11.308], [4.456, -16.299, 11.307], [7.726, -15.44, 11.303], [10.996, -14.581, 11.307], [8.617, -18.701, 11.306], [12.183, -12.524, 9.797], [9.806, -16.641, 9.797], [-1.189, -2.059, 9.797], [-3.566, -6.176, 9.797], [-0.297, -5.318, 9.797], [2.971, -4.46, 9.797], [-2.674, -9.436, 9.797], [0.594, -8.578, 9.797], [3.863, -7.72, 9.797], [1.486, -11.837, 9.797], [4.754, -10.98, 9.797], [8.023, -10.122, 9.797], [7.132, -6.862, 9.797], [5.646, -14.239, 9.797], [8.914, -13.381, 9.797], [6.537, -17.499, 9.797], [0.0, 0.0, 8.18], [-2.377, -4.117, 8.18], [0.891, -3.26, 8.18], [-1.486, -7.377, 8.18], [1.783, -6.519, 8.18], [5.052, -5.661, 8.18], [-0.594, -10.636, 8.18], [2.674, -9.779, 8.18], [5.943, -8.921, 8.18], [3.566, -13.038, 8.18], [6.834, -12.18, 8.18], [10.103, -11.323, 8.18], [4.457, -16.298, 8.18], [7.726, -15.44, 8.18], [10.994, -14.582, 8.18], [8.617, -18.7, 8.18], [12.183, -12.524, 6.961], [9.806, -16.641, 6.961], [-1.189, -2.059, 6.961], [-3.566, -6.176, 6.961], [-0.297, -5.318, 6.961], [2.971, -4.46, 6.961], [-2.674, -9.436, 6.961], [0.594, -8.578, 6.961], [3.863, -7.72, 6.961], [1.486, -11.837, 6.961], [4.754, -10.98, 6.961], [8.023, -10.122, 6.961], [7.132, -6.862, 6.961], [5.646, -14.239, 6.961], [8.914, -13.381, 6.961], [6.537, -17.499, 6.961]]}}], "notes_on_the_results": {"notes": ["in the slab's own method the sheet's conduction edge lies at +0.08 eV from the Fermi level, so with 0.1 eV of smearing electrons enter that band and hold the Fermi level there; the electron barrier uses HSE06's edge with its spin–orbit shift, which lies at +0.15 eV from that one"]}, "run_times": ["starting structure from the learned potential PET-MAD (159 atoms): 46 s on 16 vCPUs (AMD EPYC).", "r²SCAN+rVV10 relaxation in our DFT code (159 atoms): 861 s on 60 vCPUs (AMD EPYC).", "r²SCAN+rVV10 single point in our DFT code (159 atoms): 215 s on 60 vCPUs (AMD EPYC).", "r²SCAN+rVV10 single points on the whole and its two parts in our DFT code (159 atoms): 249 s on 60 vCPUs (AMD EPYC)."]}